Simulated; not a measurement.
{"formula": "NdB4", "space_group": "P4/mbm", "property": "Seebeck coefficient against doping and temperature", "of": {"carriers": "electrons"}, "method": {"name": "Boltzmann equation at a constant relaxation time, on r²SCAN's bands with spin–orbit coupling", "program": "VASP 6.6.1 and BoltzTraP2 26.3.1", "known_error": "In our tests on six undoped semimetals at 300 K, it had the wrong sign in four, and missed the measured coefficients by 9 to 177 μV/K. In later tests with our DFT code on ScAs and WSi₂, whose bands overlap by over 1 eV, it had the right signs, and missed their small coefficients by up to 7 μV/K. Our only test on a doped crystal whose bands overlap by over 0.1 eV in r²SCAN was Cu₃SbSe₄, which is really a semiconductor, and there it missed measured coefficients by up to 340 μV/K."}, "notes": ["The bands are VASP's, with its own PAW files, since our DFT code can't give spin–orbit coupling with the PAW files that we made to hold 4f in the core. So their gap without the coupling can differ from the ground state's.", "Each mass is that of one parabolic band with as many electrons and the same conductivity or Seebeck coefficient. Those are of the electrons alone, and count the undoped crystal's own among them.", "The values without an axis are for grains of all orientations side by side.", "While one sign of carrier conducts, the coefficient depends on how the relaxation time changes with energy, and not on its length. The second set of values has scattering in proportion to the density of states, which in doped crystals missed measurements by more, nearly always falling short, and sometimes had the wrong sign. Among undoped semimetals it had the measured sign in CoSi, NbP, NbAs, TaAs and ScAs, but on r²SCAN's bands not in Fe₂VAl.", "Doping only moves the Fermi level in the static crystal's bands, which is crude at 10²¹ per cm³. Phonon drag and polarons are left out, and whether the crystal can be so doped or so heated isn't calculated.", "The remaining notes are on the crystal's structure and ground state.", "Nd is calculated as trivalent, with its 4f electrons held in the core, so their moment and levels are left out. Its PAW file is pslibrary's, regenerated with an added f projector that was set by agreement with VASP."], "caution": "Some of these results are doubtful; see the notes after them.", "values": {"seebeck_coefficient_microvolt_per_K": null}, "structure": {"cell": {"a": 7.239, "c": 4.12}, "sites": [["Nd", "4g", 0.1824, 0.6824, 0], ["B", "4e", 0, 0, 0.2051], ["B", "4h", 0.4117, 0.9117, 0.5], ["B", "8j", 0.0388, 0.1737, 0.5]], "relaxed_in": "r²SCAN", "starting_structure": "a measured one from the Crystallography Open Database"}, "ground_state": {"method": "r²SCAN", "program": "our DFT code", "energy_above_hull_meV_per_atom": 0, "magnetic_order_without_4f_moments": "none"}, "notes_on_the_results": {"notes": ["The interpolation misses further points by about 17 meV, which is more than our check allows. So the figures are only a guide, and aren't counted as this crystal's values.", "The undoped crystal's own electrons and holes change the coefficient by 10 μV/K or more up to 10²¹ per cm³ at 300 K, up to 10²¹ at 600 K and up to 10²¹ at 900 K, and the second set's often at heavier doping and lower temperature too. Those values, of which some even have their sign reversed, hang on the overlap, and on giving electrons and holes the same relaxation time. r²SCAN can close a real gap.", "The bands have an overlap of 0.83 eV, against an overlap of 0.79 eV without spin–orbit coupling. A narrow gap or an overlap can change much with the method, and these results with it. The 4f electrons of Nd are held in the core. That leaves out their moments, which would scatter the carriers, and their levels, which may lie in the gap and trap them.", "Within 0.3 eV of their bottom, the conduction bands have minima at Γ (one valley), at Z (one valley, 0.05 eV higher) and at a point near k = (0.45, 0.45, 0.06) (8 valleys, 0.23 eV higher). Here k is in the reciprocal axes of the conventional cell. Valleys with a barrier of under 15 meV between them count as one.", "BoltzTraP2 interpolated the bands from 672 k-points that symmetry leaves distinct, and misses further points in and around the overlap by about 17 meV.", "If the real crystal has a gap, even HSE06 may leave it too narrow or closed, since the structure was relaxed without one, which can move the bonds that set it.", "The undoped values hang on the overlap, and the coefficient above all on the assumption that electrons and holes have the same relaxation time. At 300, 600 and 900 K the two sets disagree even in its sign, so the bands alone don't settle it.", "The highest power factor is sought among the dopings of 10¹⁷ to 10²¹ per cm³ that give the coefficient the carriers' own sign, and leave the Fermi level within 0.5 eV of the overlap. At 300, 600 and 900 K it is still rising at one of those limits. At 300, 600 and 900 K its coefficient is under 100 μV/K in size, so the carriers' own conduction of heat would leave a poor thermoelectric."]}, "run_times": {"this_property": ["VASP, r²SCAN single point, 2 runs (20 atoms): 55 s (24 k-points, light settings) and 4.4 min (216 k-points) on 4 vCPUs (AMD EPYC).", "VASP, r²SCAN single point with band energies (20 atoms, 192 k-points, bands at 77 k-points): 3.9 min on 16 vCPUs (AMD EPYC).", "VASP, r²SCAN+SOC single point with band energies, 4 runs (20 atoms, 224 k-points): from 22 min (bands at 30 k-points) to 46 min (bands at 249 k-points) on 16 vCPUs (AMD EPYC), summing to 2.5 h.", "BoltzTraP2, band interpolation and Boltzmann transport (20 atoms, 8 bands, 672 irreducible k-points): 24 s on 4 vCPUs (AMD EPYC).", "BoltzTraP2, band interpolation and search for valleys (20 atoms, 8 bands, 672 irreducible k-points): 21 s on 4 vCPUs (AMD EPYC).", "Together these used 41 vCPU-hours."]}}